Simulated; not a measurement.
{"series": "Zr in place of Pt at the dislocations of Pt", "what_changes": "the dislocation", "about": "These values are gathered from the members' own records, and the series may have further members that aren't given here. A pair of members is compared in the methods that have both. The methods disagree on it if two put it in opposite orders, each by more than any stated margin, and it's otherwise too close to tell if one is within that margin. Signs are counted likewise. A percentage is null where the mean size is within the margin. Agreement between methods doesn't show that they're right.", "quantities": [{"quantity": "the binding energy at the best place found, in eV (positive for attraction)", "methods_and_checks": ["Plane-wave PAW DFT, on periodic arrays of dislocations 1 to 4 nm apart. PBEsol relaxed the structures, or RPBE those of Fe, Co and Ni, and the other methods are single points. This kind of calculation narrowly missed its check against measurements. r²SCAN gave 9 of 13 bindings within a factor of 1.5 (median error 18%), while H in Al, N in Fe, O in Ta and Ag in Al were 36 to 70% too weak. Differences between like cases had 13 of 16 signs right, but a median error of 53%, where 50% was allowed. That covers only the hosts Al, Fe, Ni, Cu, Ag, Ta and W."], "members": [{"member": "1/2⟨110⟩ edge dislocation", "r²SCAN": 0.5}, {"member": "1/2⟨110⟩ 60° dislocation"}]}]}